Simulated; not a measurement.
{"formula": "Hf2Sn", "space_group": "Pnma", "property": "orbital make-up of the electronic states", "method": {"name": "r²SCAN, with Löwdin's projections of the states", "program": "our DFT code", "known_error": "In our tests on 61 crystals, our DFT code and VASP agreed within 0.05 eV on a centre and 1 point on a share nine times in ten, but another choice of orbitals often changes a share by 10 to 60% of itself, and typically moves a centre by 0.1 eV, or by 0.3 for an early metal's d and 0.7 for a metal's p."}, "notes": ["Our DFT code projects the states on free atoms' orbitals, made orthogonal by Löwdin's method, and our own script averages over energy, so counts and shares are approximate.", "A shell's centre is the mean energy of the middle 80% of its filled states, over all its element's atoms, and its marks are the means around their 10% and 90% points. Its count includes its share of the bonds, so a formally empty shell has one too.", "Energies are from the Fermi level, and states are counted down to −17 eV. A shell may have gaps between its marks, so its centre is a mean and needn't be a level. Weight in a distant band can pull a mark far out, and the centre too.", "Densities of states are of both spins, and are converged to about 5%, except beside narrow peaks and in dips. Those at the Fermi level are averaged over about 0.1 eV, so beside a steep edge they take in its tail.", "The rest of the states lies in shells that aren't named, such as most elements' outer s, or in no orbital, as between the atoms. Most metals' empty p shells aren't projected on, so their neighbours' counts and shares take in part of that weight.", "These states are calculated without spin–orbit coupling, which would split Hf 5d and Sn 5p."], "caution": "The crystal's structure or ground state is in some doubt; see the notes after the results.", "structure": {"cell": {"a": 5.895, "b": 4.789, "c": 9.137}, "sites": [["Hf", "4c", 0.1165, 0.25, 0.1987], ["Hf", "4c", 0.1483, 0.25, 0.5357], ["Sn", "4c", 0.1661, 0.25, 0.8675]], "relaxed_in": "r²SCAN", "starting_structure": "a calculated one from the Alexandria database"}, "values": {"filled_shells": {"Hf 5d": {"electrons_per_atom": 3.1, "centre_eV": -1.73, "lower_mark_eV": -5.2, "upper_mark_eV": -0.3}, "Sn 5s": {"electrons_per_atom": 1.3, "centre_eV": -8.15, "lower_mark_eV": -9.5, "upper_mark_eV": -4.9}, "Sn 5p": {"electrons_per_atom": 2.9, "centre_eV": -3.07, "lower_mark_eV": -5.5, "upper_mark_eV": -1.1}}, "states_at_the_fermi_level_per_eV_per_atom": 0.65, "mean_states_per_eV_per_atom_in_ranges_from_the_fermi_level": {"−1.5 to 0 eV": 0.88, "−0.3 to 0 eV": 0.91, "0 to 0.3 eV": 0.57, "0 to 1.5 eV": 0.59}, "shares_at_the_fermi_level_percent": {"Hf 5d": 87, "Sn 5p": 7, "Sn 5s": 1, "the rest": 6}, "states_at_the_fermi_level_per_eV_per_atom_of_its_element": {"Hf 5d": 0.84, "Sn 5s": 0.01, "Sn 5p": 0.13}}, "ground_state": {"method": "r²SCAN", "program": "our DFT code", "energy_above_hull_meV_per_atom": 28, "magnetic_order": "none"}, "notes_on_the_results": {"notes": ["Within 1.5 eV of the Fermi level the density of states, per eV and atom and averaged over about 0.1 eV, is highest (1.08) at −0.60 eV. It stays above half of that from −2.28 to +0.08 eV, which reaches beyond those 1.5 eV. Within 1.5 eV of the Fermi level it is lowest (0.33) at +0.60 eV.", "The remaining notes are on the crystal's structure and ground state.", "Only estimates put some other structures of this formula higher, so one may still be lower. They rest partly on a stored DFT result in ABINIT's r²SCAN, shifted by a fit to the scale of our DFT code's r²SCAN, and partly on a structure that a learned potential relaxed, and DFT didn't."]}, "run_times": {"this_property": ["Our DFT code, r²SCAN single point with density of states (12 atoms, 192 k-points, 1,232-point k-mesh for the density of states): 41 s on 16 vCPUs (AMD EPYC)."]}}